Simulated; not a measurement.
{"formula": "RhPdAuBi", "space_group": "F-43m", "property": "orbital make-up of the electronic states", "method": {"name": "r²SCAN, with Löwdin's projections of the states", "program": "our DFT code", "known_error": "In our tests on 61 crystals, our DFT code and VASP agreed within 0.05 eV on a centre and 1 point on a share nine times in ten, but another choice of orbitals often changes a share by 10 to 60% of itself, and typically moves a centre by 0.1 eV, or by 0.3 for an early metal's d and 0.7 for a metal's p."}, "notes": ["Our DFT code projects the states on free atoms' orbitals, made orthogonal by Löwdin's method, and our own script averages over energy, so counts and shares are approximate.", "A shell's centre is the mean energy of the middle 80% of its filled states, over all its element's atoms, and its marks are the means around their 10% and 90% points. Its count includes its share of the bonds, so a formally empty shell has one too.", "Energies are from the Fermi level, and states are counted down to −12 eV, or −17 for Bi 6s and Bi 6p. A shell may have gaps between its marks, so its centre is a mean and needn't be a level. Weight in a distant band can pull a mark far out, and the centre too.", "Densities of states are of both spins, and are converged to about 5%, except beside narrow peaks and in dips. Those at the Fermi level are averaged over about 0.1 eV, so beside a steep edge they take in its tail.", "The rest of the states lies in shells that aren't named, such as most elements' outer s, or in no orbital, as between the atoms. Most metals' empty p shells aren't projected on, so their neighbours' counts and shares take in part of that weight.", "These states are calculated without spin–orbit coupling, which would split Au 5d and Bi 6p."], "values": {"filled_shells": {"Rh 4d": {"electrons_per_atom": 8.5, "centre_eV": -1.86, "lower_mark_eV": -4.6, "upper_mark_eV": -0.5}, "Pd 4d": {"electrons_per_atom": 9.4, "centre_eV": -2.86, "lower_mark_eV": -5.1, "upper_mark_eV": -1.3}, "Au 5d": {"electrons_per_atom": 9.7, "centre_eV": -4.35, "lower_mark_eV": -5.5, "upper_mark_eV": -2.0}, "Bi 6s": {"electrons_per_atom": 1.8, "centre_eV": -11.3, "lower_mark_eV": -12.3, "upper_mark_eV": -3.2}, "Bi 6p": {"electrons_per_atom": 3.1, "centre_eV": -4.3, "lower_mark_eV": -6.5, "upper_mark_eV": -1.2}}, "states_at_the_fermi_level_per_eV_per_atom": 0.74, "mean_states_per_eV_per_atom_in_ranges_from_the_fermi_level": {"−1.5 to 0 eV": 1.08, "−0.3 to 0 eV": 0.97, "0 to 0.3 eV": 0.46, "0 to 1.5 eV": 0.37}, "shares_at_the_fermi_level_percent": {"Rh 4d": 50, "Bi 6p": 15, "Pd 4d": 14, "Bi 6s": 5, "Au 5d": 5, "the rest": 12}, "states_at_the_fermi_level_per_eV_per_atom_of_its_element": {"Rh 4d": 1.48, "Pd 4d": 0.41, "Au 5d": 0.15, "Bi 6s": 0.15, "Bi 6p": 0.44}}, "structure": {"cell": {"a": 6.57}, "sites": [["Rh", "4a", 0, 0, 0], ["Pd", "4b", 0.5, 0.5, 0.5], ["Au", "4c", 0.25, 0.25, 0.25], ["Bi", "4d", 0.75, 0.75, 0.75]], "relaxed_in": "r²SCAN", "starting_structure": "a calculated one from the Alexandria database"}, "ground_state": {"method": "r²SCAN", "program": "our DFT code", "energy_above_hull_meV_per_atom": 118, "magnetic_order": "none"}, "notes_on_the_results": {"notes": ["Within 1.5 eV of the Fermi level the density of states, per eV and atom and averaged over about 0.1 eV, is highest (1.87) at −1.15 eV. It stays above half of that from −1.43 to −0.73 eV. Within 1.5 eV of the Fermi level it is lowest (0.23) at +1.25 eV."]}, "run_times": {"this_property": ["Our DFT code, r²SCAN single point with density of states (4 atoms, 9×9×9 k-mesh, 17×17×17 k-mesh for the density of states): 18 s on 4 vCPUs (AMD EPYC)."]}}